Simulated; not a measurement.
{"material": "amorphous SiO₂/largely crystalline HfO₂ with an oxide layer of 50% La and 50% Mg", "family": "dipole layers between amorphous silica and largely crystalline hafnia", "design": {"dopant": "La", "codopant": "Mg", "share": 50}, "added_cations_1e14_per_cm2": {"La": 3.63, "Mg": 3.63}, "method": "Learned potentials made this structure. NEP89 quenched the two films, and PET-MAD relaxed them, and then, with every mass set to 25 u, melted the middle of the stack at 5000 K, held it at 3200 K for 4.5 ps, cooled it to 1400 K in 9 ps and then to 100 K, and relaxed it. r²SCAN at 500 eV (PAW, Γ point, dipole correction) then relaxed it for up to 12 steps, towards 0.12 eV/Å. Atoms tagged 0 stayed where the potentials put them, and those tagged 2 moved as one body. The undoped stacks' and crystalline oxides' values were calculated beforehand in the DFT code, with the same PAW files. A threshold shift is the vacuum step of a blank, which is the same stack with a layer of HfO₂, less this stack's.", "check_against_measurements": "This method missed its check: for six elements, differences between mean shifts were 0.32 V off, where 0.25 was allowed and predicting no change gives 0.44. That supports a large change's direction, and not its size. The other quantities are unchecked.", "limits": "There is no silicon channel, gate metal or fixed charge, and the layer was put at the interface by hand. The potentials have no explicit long-range electrostatics. PET-MAD's energies favour large dipoles more than r²SCAN's do, so it probably exaggerates differences between layers. The slab's free faces can set its gap. The melt's height is fixed by an assumed volume for each oxide, which the added thickness mostly repeats.", "note": "This is one small glass. Its step scatters from glass to glass by 0.6 to 1.2 V, depending on the layer, so only the mean of many is a prediction. A state's shares are as the DFT code divides it among the atoms, and another division would give other shares.", "zero_of_the_shifts": "The blank only adds HfO₂ to HfO₂, which should shift nothing, yet its vacuum step lies 0.26 ± 0.05 V from that of the stack with no layer, for an unknown cause. So the zero of these shifts is unsure by about that much, and those from the blank were mostly more negative than the measured ones.", "threshold_shift_of_all_cells_V": {"mean": -0.512, "standard_error": 0.077, "cells": 128, "mean_from_the_stack_with_no_layer": -0.247}, "r2SCAN": {"vacuum_step_hafnia_less_silica_eV": -1.317, "slab_gap_eV": 4.343, "highest_filled_state_shares": {"Si": 0.0, "O": 0.95, "Hf": 0.02, "Mg": 0.01, "La": 0.01}, "lowest_empty_state_shares": {"Si": 0.0, "O": 0.39, "Hf": 0.59, "Mg": 0.0, "La": 0.02}, "threshold_shift_V": -0.478, "largest_force_left_eV_per_angstrom": 0.072, "dopants": {"La": {"effective_coordination_number": 4.68, "oxygen_bond_angstrom": 2.403, "share_of_its_oxygens_on_Si": 0.37, "share_of_its_oxygens_on_Hf": 0.68}, "Mg": {"effective_coordination_number": 3.84, "oxygen_bond_angstrom": 1.954, "share_of_its_oxygens_on_Si": 0.57, "share_of_its_oxygens_on_Hf": 0.36}}, "Si_O_Si_bridges": 42, "oxygens_on_one_Si": 12, "O_O_bonds": 0}, "structure_from_the_learned_potentials": {"cell_angstrom": [10.5, 10.5, 29.0], "elements": "Si O O Si O O Si O O O O O O O O O O O Si Si O Si O O O O Si Si O O Si O O Si Si O Si O Si Si O O O O Si Si O O O O O O O Si Si O O O Si Si Si O O Si O O O Si O O O Si O O O O Hf O O O O Hf O O O O Hf O O O O O O Hf O Hf O O Hf O O O O Hf Hf Hf Hf Hf O Hf Hf Hf Hf O Hf Hf Hf O Hf O O O O Hf O Hf O O O O O O O O O O Hf O O Hf O Hf O O O Mg O O La O La O Mg O O Mg O O La Mg La O", "tags": "001001101000110110010000100110111011001001111000011011011100100101110101111211211112112222121222212212221121211121221122111221112212122211222112111111111111111111", "positions_angstrom": [[9.808, 4.388, 6.154], [6.827, 3.411, 7.947], [9.228, 6.939, 12.432], [0.954, 9.727, 6.601], [6.502, 7.398, 5.605], [4.499, 7.12, 10.348], [2.946, 4.487, 9.335], [2.878, 5.903, 8.51], [8.354, 7.606, 10.004], [0.759, 0.532, 5.615], [5.803, 4.938, 6.157], [9.678, 7.114, 7.609], [6.38, 5.414, 12.971], [4.253, 1.388, 11.724], [9.866, 4.404, 7.768], [2.835, 8.309, 9.198], [6.84, 0.422, 11.612], [4.779, 7.23, 7.442], [6.358, 0.833, 6.589], [8.417, 0.314, 11.226], [8.28, 4.0, 5.759], [10.03, 7.358, 6.046], [0.396, 3.266, 5.661], [7.738, 0.859, 7.488], [6.328, 4.527, 10.38], [0.888, 8.255, 5.92], [6.811, 3.658, 6.351], [8.215, 7.892, 11.655], [3.506, 9.499, 11.417], [4.859, 0.7, 7.305], [0.074, 4.224, 9.182], [4.464, 6.875, 13.901], [6.133, 2.875, 12.45], [3.263, 0.778, 7.739], [5.826, 3.484, 9.201], [3.041, 4.588, 10.925], [3.914, 7.117, 8.785], [10.159, 9.804, 7.623], [5.805, 1.642, 11.428], [6.037, 6.415, 6.8], [4.265, 3.652, 8.766], [9.682, 3.108, 10.0], [6.012, 2.032, 9.891], [1.594, 3.638, 8.993], [6.03, 6.938, 13.449], [0.844, 1.93, 6.466], [7.196, 6.24, 7.959], [6.655, 10.052, 5.608], [10.175, 5.834, 5.479], [1.769, 1.102, 11.567], [0.418, 3.333, 12.415], [2.39, 1.992, 7.029], [2.024, 7.368, 11.691], [3.111, 0.489, 10.954], [7.415, 8.677, 6.002], [9.194, 1.526, 12.018], [0.095, 5.536, 10.034], [3.217, 0.798, 9.368], [9.21, 0.554, 8.135], [8.287, 7.394, 8.377], [0.807, 7.9, 16.161], [6.299, 2.237, 5.744], [8.869, 8.301, 5.358], [3.163, 8.056, 10.795], [10.222, 1.77, 7.666], [8.384, 4.097, 12.092], [6.698, 7.867, 12.279], [6.791, 4.286, 11.921], [7.6, 8.695, 7.644], [8.887, 0.374, 9.7], [2.43, 9.941, 7.269], [9.566, 3.128, 11.594], [4.261, 0.143, 17.85], [8.751, 3.866, 16.41], [6.409, 5.554, 20.054], [6.364, 8.965, 23.631], [4.813, 6.753, 19.527], [3.017, 7.866, 19.574], [2.865, 8.967, 23.633], [9.929, 0.101, 20.032], [8.409, 5.943, 17.803], [1.856, 0.737, 15.935], [6.098, 4.734, 15.886], [4.61, 6.562, 21.628], [0.405, 0.984, 14.792], [1.426, 7.509, 17.667], [4.608, 2.564, 23.205], [9.862, 6.526, 23.59], [1.112, 9.286, 21.82], [2.862, 3.713, 23.642], [4.445, 8.086, 17.052], [6.359, 1.271, 23.576], [9.764, 8.33, 16.442], [2.862, 10.402, 22.099], [1.104, 1.316, 21.62], [6.364, 10.402, 22.103], [4.608, 1.311, 21.619], [2.965, 3.616, 13.482], [9.863, 10.406, 22.106], [9.864, 8.969, 23.637], [10.174, 2.38, 18.908], [4.613, 9.284, 21.814], [8.112, 1.315, 21.623], [4.614, 7.818, 23.209], [1.182, 1.232, 19.538], [8.285, 1.264, 19.478], [1.109, 2.564, 23.21], [2.983, 4.092, 17.969], [6.357, 3.713, 23.632], [1.107, 6.507, 19.458], [8.074, 6.854, 19.535], [9.596, 4.175, 18.229], [8.115, 7.818, 23.21], [4.922, 2.98, 18.139], [6.36, 5.153, 22.108], [2.861, 5.153, 22.115], [4.821, 6.303, 16.056], [2.819, 5.323, 19.93], [1.113, 7.82, 23.214], [9.86, 1.274, 23.58], [8.284, 0.003, 17.965], [2.892, 0.063, 19.979], [6.437, 7.966, 19.047], [9.862, 5.156, 22.116], [8.115, 6.564, 21.627], [2.908, 9.065, 18.014], [4.495, 5.594, 17.965], [6.328, 0.607, 19.796], [8.113, 4.038, 21.822], [8.116, 9.287, 21.817], [3.285, 5.117, 15.804], [2.862, 6.525, 23.586], [6.407, 1.612, 16.185], [2.858, 1.271, 23.57], [1.111, 4.04, 21.828], [6.365, 6.522, 23.58], [6.784, 3.281, 17.067], [9.824, 5.305, 19.99], [4.607, 4.035, 21.817], [8.11, 2.567, 23.209], [9.859, 3.715, 23.642], [4.454, 1.427, 19.406], [2.677, 2.606, 19.403], [1.108, 6.567, 21.632], [6.683, 7.258, 14.932], [0.474, 1.342, 12.998], [1.016, 4.9, 18.039], [2.45, 2.592, 16.676], [4.336, 2.729, 14.934], [1.218, 10.45, 17.931], [2.358, 5.7, 13.58], [3.456, 0.752, 14.855], [0.217, 6.92, 11.183], [7.777, 3.113, 18.826], [0.697, 6.66, 15.12], [2.304, 3.051, 11.781], [9.871, 7.818, 19.436], [1.933, 9.067, 15.903], [6.304, 9.865, 17.072], [9.897, 9.375, 18.205], [8.744, 6.138, 15.478], [8.857, 9.396, 11.831]]}, "structure_after_r2SCAN": {"cell_angstrom": [10.5, 10.5, 29.0], "elements": "Si O O Si O O Si O O O O O O O O O O O Si Si O Si O O O O Si Si O O Si O O Si Si O Si O Si Si O O O O Si Si O O O O O O O Si Si O O O Si Si Si O O Si O O O Si O O O Si O O O O Hf O O O O Hf O O O O Hf O O O O O O Hf O Hf O O Hf O O O O Hf Hf Hf Hf Hf O Hf Hf Hf Hf O Hf Hf Hf O Hf O O O O Hf O Hf O O O O O O O O O O Hf O O Hf O Hf O O O Mg O O La O La O Mg O O Mg O O La Mg La O", "tags": "001001101000110110010000100110111011001001111000011011011100100101110101111211211112112222121222212212221121211121221122111221112212122211222112111111111111111111", "positions_angstrom": [[9.808, 4.388, 6.154], [6.827, 3.411, 7.947], [9.45, 6.93, 12.413], [0.954, 9.727, 6.601], [6.502, 7.398, 5.605], [4.596, 7.12, 10.304], [2.945, 4.484, 9.327], [2.878, 5.903, 8.51], [8.398, 7.618, 9.985], [0.759, 0.532, 5.615], [5.803, 4.938, 6.157], [9.678, 7.114, 7.609], [6.414, 5.424, 12.832], [4.355, 1.39, 11.657], [9.866, 4.404, 7.768], [2.85, 8.298, 9.246], [6.94, 0.374, 11.589], [4.779, 7.23, 7.442], [6.358, 0.833, 6.589], [8.526, 0.303, 11.239], [8.28, 4.0, 5.759], [10.03, 7.358, 6.046], [0.396, 3.266, 5.661], [7.738, 0.859, 7.488], [6.383, 4.487, 10.346], [0.888, 8.255, 5.92], [6.811, 3.658, 6.351], [8.467, 7.899, 11.608], [3.639, 9.511, 11.403], [4.859, 0.7, 7.305], [0.096, 4.237, 9.174], [4.994, 7.006, 14.119], [6.296, 2.821, 12.38], [3.263, 0.778, 7.739], [5.829, 3.458, 9.188], [3.034, 4.57, 10.926], [3.914, 7.117, 8.785], [10.159, 9.804, 7.623], [5.908, 1.589, 11.365], [6.037, 6.415, 6.8], [4.265, 3.652, 8.766], [9.774, 3.102, 10.035], [6.068, 1.994, 9.832], [1.607, 3.647, 8.955], [6.466, 6.948, 13.461], [0.844, 1.93, 6.466], [7.196, 6.24, 7.959], [6.655, 10.052, 5.608], [10.175, 5.834, 5.479], [1.845, 1.071, 11.59], [0.508, 3.306, 12.485], [2.39, 1.992, 7.029], [2.286, 7.302, 11.787], [3.185, 0.485, 10.951], [7.415, 8.677, 6.002], [9.274, 1.522, 12.048], [0.122, 5.562, 10.007], [3.231, 0.797, 9.362], [9.21, 0.554, 8.135], [8.287, 7.394, 8.377], [1.57, 7.575, 15.9], [6.299, 2.237, 5.744], [8.869, 8.301, 5.358], [3.297, 8.066, 10.818], [10.222, 1.77, 7.666], [8.497, 4.118, 12.094], [6.97, 7.907, 12.27], [6.904, 4.258, 11.861], [7.6, 8.695, 7.644], [8.929, 0.402, 9.703], [2.43, 9.941, 7.269], [9.676, 3.111, 11.627], [5.146, -0.239, 17.48], [9.623, 3.515, 16.005], [7.308, 5.251, 19.719], [7.266, 8.6, 23.288], [5.757, 6.524, 19.197], [3.842, 7.48, 19.325], [3.768, 8.603, 23.29], [10.815, -0.232, 19.697], [9.318, 5.583, 17.455], [2.429, 0.369, 15.666], [7.007, 4.449, 15.59], [5.513, 6.198, 21.285], [0.814, 0.692, 14.769], [2.297, 7.165, 17.35], [5.511, 2.2, 22.862], [10.764, 6.162, 23.246], [2.015, 8.922, 21.476], [3.765, 3.348, 23.299], [5.356, 7.65, 17.082], [7.262, 0.907, 23.232], [10.54, 7.99, 16.219], [3.765, 10.037, 21.756], [2.007, 0.952, 21.277], [7.267, 10.038, 21.76], [5.511, 0.947, 21.276], [3.329, 3.42, 13.429], [10.766, 10.042, 21.762], [10.766, 8.605, 23.294], [11.041, 2.067, 18.639], [5.516, 8.92, 21.47], [9.015, 0.951, 21.28], [5.516, 7.454, 22.866], [2.068, 0.923, 19.199], [9.172, 0.948, 19.144], [2.012, 2.2, 22.866], [3.834, 3.734, 17.783], [7.26, 3.349, 23.289], [1.974, 6.141, 19.13], [9.002, 6.47, 19.215], [10.469, 3.821, 17.832], [9.018, 7.454, 22.867], [5.778, 2.565, 17.698], [7.263, 4.788, 21.765], [3.763, 4.789, 21.772], [5.661, 5.919, 15.97], [3.628, 4.911, 19.607], [2.015, 7.456, 22.871], [10.763, 0.909, 23.237], [9.155, -0.303, 17.633], [3.783, -0.325, 19.603], [7.434, 7.671, 18.751], [10.765, 4.792, 21.773], [9.018, 6.2, 21.284], [3.743, 8.74, 17.81], [5.422, 5.167, 17.812], [7.219, 0.276, 19.454], [9.016, 3.674, 21.479], [9.019, 8.923, 21.474], [4.152, 4.712, 15.681], [3.765, 6.161, 23.243], [7.221, 1.219, 15.737], [3.761, 0.907, 23.227], [2.014, 3.675, 21.484], [7.268, 6.158, 23.237], [7.663, 2.868, 16.622], [10.689, 4.925, 19.638], [5.51, 3.671, 21.474], [9.013, 2.202, 22.866], [10.762, 3.351, 23.299], [5.36, 1.048, 19.024], [3.627, 2.239, 19.196], [2.011, 6.203, 21.289], [7.374, 7.061, 14.828], [0.558, 1.281, 13.056], [1.882, 4.548, 17.702], [3.126, 2.129, 16.561], [4.863, 2.39, 14.75], [2.033, 10.066, 17.666], [3.183, 5.579, 13.463], [3.907, 0.508, 14.437], [0.54, 6.683, 11.365], [8.636, 2.746, 18.39], [1.406, 6.335, 14.843], [2.393, 2.992, 11.841], [10.775, 7.465, 19.162], [2.664, 8.743, 15.567], [7.219, 9.481, 16.713], [10.728, 9.038, 17.964], [9.47, 5.797, 15.138], [9.073, 9.41, 11.808]]}, "run_times": ["melt and quench of 2 cells with the learned potential PET-MAD, 64 runs (162 atoms): 2,331 to 4,431 s each on 4 vCPUs (AMD EPYC, Intel Xeon).", "r²SCAN relaxation, 128 runs (162 atoms): 132 to 919 s each on 16 vCPUs (AMD EPYC, Intel Xeon).", "HSE06 single point, 4 runs (162 atoms): 407 to 680 s each on 16 vCPUs (AMD EPYC, Intel Xeon)."]}